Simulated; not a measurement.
{"formula": "PbPuO4", "space_group": "Pbcm", "property": "effective masses", "method": {"name": "r²SCAN without spin–orbit coupling or phonons, as the bare bands' conductivity masses, averaged over each edge's carriers at 300 K", "program": "The DFT code and BoltzTraP2 26.3.1"}, "notes": ["A carrier's mass is the harmonic mean over directions.", "The distance to the next band is the least at one k-point, among the states within 0.1 eV of the edge.", "A density-of-states mass is that of one band with both spins which would hold as many carriers.", "The moments are held in their order, which a real crystal may have lost at 300 K. Another order, even of nearly the same energy, can halve or double a heavy mass.", "Values are capped at 50 mₑ. A heavier mass is only rough, and the interpolation's noise can make it far too light.", "In reality an actinide's 5f bands are much changed by spin–orbit coupling and by correlation, which are left out, so the figures for any edge that is made of them are only a rough guide.", "Coordinates of k are in the reciprocal axes of the conventional cell.", "The remaining notes are on the crystal's structure and ground state.", "A partly filled 5f shell has several states in r²SCAN, and a calculation can end in one that is up to 0.1 eV per atom above the lowest, with another gap and another ranking of the magnetic orders.", "r²SCAN puts the filled 5f levels of plutonium too high and the empty ones too low, so the real gap may be much wider than r²SCAN's, as it was by 1.5 to 2 eV in our tests of three dioxides.", "The ground state's two gaps alone don't show whether spin–orbit coupling has inverted the bands.", "With spin–orbit coupling a gap in r²SCAN is usually too narrow, unless the bands are inverted, so it needn't be nearer the real one than the gap without.", "r²SCAN can choose the wrong magnetic order, or give one to a crystal that really has none."], "caution": "Some of these results are doubtful; see the notes after them.", "structure": {"cell": {"a": 5.419, "b": 7.988, "c": 8.229}, "sites": [["Pb", "4d", 0.4827, 0.2019, 0.25], ["Pu", "4a", 0, 0, 0], ["O", "4c", 0.1707, 0.25, 0], ["O", "4d", 0.137, 0.5357, 0.25], ["O", "8e", 0.2939, 0.5837, 0.58]], "relaxed_in": "r²SCAN", "starting_structure": "a guess, made by putting other elements into another crystal's structure, and relaxing or resizing it with learned potentials"}, "values": {"electron_mass_mₑ": 6.4, "electron_masses_by_direction_mₑ": {"along b": 2.6, "along c": 13, "along a": "over 50"}, "electron_density_of_states_mass_mₑ": 6.7, "effective_density_of_conduction_states_at_300_K_per_cm3": 4.4e+20, "conduction_bottom_at": "zone-boundary point k = (0.5, 0, 0)", "distance_to_the_next_conduction_band_of_its_spin_eV": 0.0, "distance_to_the_conduction_bottom_of_the_other_spin_eV": 0.8, "hole_mass_mₑ": 10, "hole_masses_by_direction_mₑ": {"along c": 4.4, "along a": 27, "along b": 28}, "hole_density_of_states_mass_mₑ": 9.4, "effective_density_of_valence_states_at_300_K_per_cm3": 7.3e+20, "valence_top_at": "zone-boundary point k = (0.5, 0, 0)", "distance_to_the_next_valence_band_of_its_spin_eV": 0.0, "distance_to_the_valence_top_of_the_other_spin_eV": 0.16}, "ground_state": {"method": "r²SCAN", "program": "dft", "energy_above_hull_meV_per_atom": 20, "magnetic_order": "ferromagnetic", "kind_of_order_is_decided_in_this_method": false}, "notes_on_the_results": {"notes": ["Electrons, whose edge lies at the zone-boundary point k = (0.5, 0, 0): 2.59 mₑ along b, 13.2 along c and 110 along a, with a harmonic mean of 6.37. Their density-of-states mass, that of one band with both spins which would hold as many carriers as all their valleys do, is 6.72 mₑ. At the edge's own wavevector, the next band of its spin lies 0.03 eV higher. Among the states within 0.1 eV of the edge, that vertical distance falls to zero. The other spin's edge lies about 0.80 eV higher.", "HSE06 puts the conduction bottom at Γ, so the electrons' masses may differ from these.", "HSE06 puts the valence top in the other spin, so the holes' masses may differ from these.", "The gap of these bands, 0.83 eV, is well under HSE06's, 1.89, so their edges may be other states than the real ones, or have other shapes.", "The remaining notes are on the crystal's structure and ground state.", "The ground state's moments on plutonium are the spins alone, without the orbital moments that spin–orbit coupling brings. The real moments on plutonium, and their order, may be quite different, or they may vanish.", "The magnetic order is undecided, since the lowest states are too close to rank with confidence."], "on_the_method": {"known_error": "We have no test on magnets or on bands as narrow as its electrons' and holes', whose masses depend strongly on the functional, and whose real carriers often hop as small polarons."}}, "run_times": {"this_property": ["r²SCAN single point with band energies, 6 runs (24 atoms, 128 k-points, spin-polarised): from 77 s (bands at 36 k-points) to 5.0 min (bands at 320 k-points) on 16 vCPUs, summing to 17 min.", "BoltzTraP2, band interpolation and Boltzmann transport (24 atoms, 14 bands, 461 irreducible k-points): 5 s on 4 vCPUs (AMD EPYC).", "Together these used 4.5 vCPU-hours."]}}